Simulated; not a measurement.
{"case": "Sb in place of P at the interface of In₀.₅Al₀.₅P on In₀.₅Ga₀.₅P(001)", "method": "The results below are calculated by density functional theory, and not measured. Each follows the name of its functional. The learned potential PET-MAD relaxed 72 starting structures. From its lowest, r²SCAN in our DFT code (PAW, 500 eV, Gaussian smearing of 0.1 eV) relaxed 6 to 0.02 eV/Å on a shifted 3×3 k-mesh, and gave the listed sites' values on 5×5. The cell keeps the clean superlattice's size. HSE06, also in our DFT code, ran on the whole cell at r²SCAN's structures. Its value is its difference from r²SCAN on 3×3, added to r²SCAN's. Taking that on 2×2 instead moves the energies and shifts that are given by up to 0.01 eV. Band edges are the bulk crystal's in the same functional, placed in the cell by the potential at its atoms. For the lower density, only each region's lowest site, and any undistorted rival of a distorted one, were relaxed again by r²SCAN in a wider cell, with spin where they had it and values on 3×3. The meshes leave a change of under about 0.03 eV between the densities unresolved. A site has spin only where a moment is given. Nothing has spin–orbit coupling.", "check_against_measurements": "Eight partition energies, of B, P and As between Si or Ge and SiGe and of Be and Zn at junctions on GaAs and InP, were compared with values worked out from measured concentrations, after scaling to the measured alloy where that differed. r²SCAN had the preferred side right in all eight and missed them by 0.05 eV (root mean square), and HSE06 by 0.07 eV, against 0.12 eV for guessing no preference. Arsenic was tested only against Ge, and the values on Si are means over two ordered alloys, of which that with 25% Ge gave P no preference. No measurement tested the segregation energies to the interface itself, the shifts, the offsets, any interstitial, any other dopant or host, or any other sort of junction.", "numerical_checks": "In 13 cases at such junctions, r²SCAN single points in VASP came within 0.02 eV of our DFT code's for one segregation energy each and any shift, and a finer k-mesh moved those by up to 0.02 eV. A longer search found no lower site for that energy. In eight more, with Li, Na, Cu, Br, Tl, Pb, Sc and Cd, r²SCAN in VASP came within 0.03 eV.", "limits": "This is one ordered interface at 0 K, with one dopant atom in each cell. It has no steps, dislocations, vacancies, clusters or second phases, which can dominate a real sample, and nothing tests whether so much of the dopant would dissolve.", "interface": "Calculated figures here are r²SCAN's, unless another method is named. The cell is a coherent (001) superlattice of 28 Å of In₀.₅Ga₀.₅P and 28 Å of In₀.₅Al₀.₅P, in the zinc-blende structure, at r²SCAN's lattice constant of In₀.₅Ga₀.₅P (a = 5.679 Å). The In₀.₅Al₀.₅P is compressed by 0.1% in the plane. The In₀.₅Ga₀.₅P is an ordered stand-in for the random alloy, in which every P has two In and two Ga neighbours. Its cations have the CuAu order, along an axis in the interface's plane. The In₀.₅Al₀.₅P is an ordered stand-in for the random alloy, in which every P has two In and two Al neighbours. Its cations have the CuAu order, along an axis in the interface's plane. The two crystals share a plane of P at each interface, which is counted with the crystal below it. The atoms and the period were relaxed in r²SCAN from the ideal lattice's sites. No intermixed or stepped interface was tried, and there are no dislocations.", "definitions": "The segregation energy is that of the cell with Sb on the lowest site found at the interface, less that with it on the lowest found in one side's interior, both in place of P. It is negative where the dopant prefers the interface, which reaches from about 3.5 Å under the boundary to 3.6 Å over it. The boundary is the height at which In₀.₅Ga₀.₅P, below, meets In₀.₅Al₀.₅P. The energies in sites count from that lowest site at the interface. Every cell is neutral and has one dopant, so in an interior too the dopants form a sheet. Its carriers can pass to the other side, 1 to 2 nm away, so that reference isn't a bulk crystal's at a set Fermi level. The shift is the rise that the dopant gives to the bands of In₀.₅Al₀.₅P against those of In₀.₅Ga₀.₅P, from the electrostatic potential at each side's deep atoms, followed along its slope to the boundary. Only one of the cell's two interfaces is doped. An offset is the edge of In₀.₅Al₀.₅P less that of In₀.₅Ga₀.₅P. It wasn't tried in place of In, Ga or Al or as an interstitial, where it may lie lower.", "dopant_density_in_1e14_per_cm2": 1.55, "segregation_energy_eV": {"from the interior of In₀.₅Ga₀.₅P": {"r2SCAN": 0.0, "HSE06": 0.0}, "from the interior of In₀.₅Al₀.₅P": {"r2SCAN": -0.19, "HSE06": -0.17}}, "band_offset_shift_eV": {"r2SCAN": 0.0, "HSE06": 0.0}, "lowest_site_at_the_interface": {"relaxed_in": "r2SCAN", "place": "the third atomic layer of In₀.₅Ga₀.₅P", "sort": "in place of P", "height_over_the_boundary_A": -2.8, "neighbours": "2 Ga at 2.58 Å and 2 In at 2.70 to 2.71 Å", "replaces_atom": 69}, "partition_energy_eV": {"inside In₀.₅Al₀.₅P less inside In₀.₅Ga₀.₅P": {"r2SCAN": 0.19, "HSE06": 0.17}}, "band_offsets_eV": {"r2SCAN": {"clean": {"valence": -0.23, "conduction": 0.32}, "doped": {"valence": -0.23, "conduction": 0.32}}, "HSE06": {"clean": {"valence": -0.23, "conduction": 0.28}, "doped": {"valence": -0.23, "conduction": 0.28}}}, "at_a_lower_density_in_r2SCAN": {"dopant_density_in_1e14_per_cm2": 0.78, "segregation_energy_eV": {"from the interior of In₀.₅Ga₀.₅P": 0.0, "from the interior of In₀.₅Al₀.₅P": -0.19}, "band_offset_shift_eV": 0.0, "neighbours_at_the_interface": "2 Ga at 2.59 Å and 2 In at 2.72 Å"}, "sites": [{"relaxed_in": "r2SCAN", "place": "the interior of In₀.₅Ga₀.₅P", "sort": "in place of P", "height_over_the_boundary_A": -14.2, "neighbours": "2 Ga at 2.58 Å and 2 In at 2.70 to 2.71 Å", "replaces_atom": 37, "counts_as_the_interface": false, "energy_eV": {"r2SCAN": 0.0, "HSE06": 0.0}}, {"relaxed_in": "r2SCAN", "place": "the seventh atomic layer of In₀.₅Ga₀.₅P", "sort": "in place of P", "height_over_the_boundary_A": -8.5, "neighbours": "2 Ga at 2.58 Å and 2 In at 2.71 Å", "replaces_atom": 53, "counts_as_the_interface": false, "energy_eV": {"r2SCAN": 0.0}}, {"relaxed_in": "r2SCAN", "place": "the third atomic layer of In₀.₅Ga₀.₅P", "sort": "in place of P", "height_over_the_boundary_A": -2.8, "neighbours": "2 Ga at 2.58 Å and 2 In at 2.70 to 2.71 Å", "replaces_atom": 69, "counts_as_the_interface": true, "energy_eV": {"r2SCAN": 0.0, "HSE06": 0.0}, "band_offset_shift_eV": {"r2SCAN": 0.0, "HSE06": 0.0}}, {"relaxed_in": "r2SCAN", "place": "the first atomic layer of In₀.₅Ga₀.₅P", "sort": "in place of P", "height_over_the_boundary_A": 0.0, "neighbours": "1 Ga at 2.58 Å, 1 Al at 2.60 Å and 2 In at 2.71 Å", "replaces_atom": 77, "counts_as_the_interface": true, "energy_eV": {"r2SCAN": 0.09, "HSE06": 0.09}, "band_offset_shift_eV": {"r2SCAN": 0.0, "HSE06": 0.0}}, {"relaxed_in": "r2SCAN", "place": "the second atomic layer of In₀.₅Al₀.₅P", "sort": "in place of P", "height_over_the_boundary_A": 2.8, "neighbours": "2 Al at 2.59 to 2.60 Å and 2 In at 2.71 Å", "replaces_atom": 85, "counts_as_the_interface": true, "energy_eV": {"r2SCAN": 0.19}, "band_offset_shift_eV": {"r2SCAN": 0.0}}, {"relaxed_in": "r2SCAN", "place": "the interior of In₀.₅Al₀.₅P", "sort": "in place of P", "height_over_the_boundary_A": 14.2, "neighbours": "2 Al at 2.59 Å and 2 In at 2.71 Å", "replaces_atom": 117, "counts_as_the_interface": false, "energy_eV": {"r2SCAN": 0.19, "HSE06": 0.17}}], "change_in_an_electrons_potential_energy": {"about": "In r²SCAN, with the dopant on that lowest site: the median over the other atoms in slices of 4 Å, against the deep atoms of In₀.₅Ga₀.₅P.", "height_over_the_boundary_A": [-26, -22, -18, -14, -10, -6, -1, 2, 6, 10, 14, 18, 22, 26, 28], "eV": [0.0, 0.0, 0.0, 0.0, 0.0, -0.01, -0.01, -0.01, 0.0, 0.0, 0.0, 0.0, 0.0, 0.0, 0.0]}, "structures": {"about": "Cartesian positions in Å, both relaxed in r²SCAN. The doped one has the lowest site at the interface, and began from PET-MAD's relaxed structure. Atoms count from 1.", "cell": [[8.032, 0.0, 0.0], [0.0, 8.032, 0.0], [0.0, 0.0, 56.7948]], "boundary_z": 27.65, "clean": ["In 0.000 -0.001 0.709", "In 4.016 4.017 0.709", "Ga 4.015 0.001 0.718", "Ga 0.000 4.015 0.718", "P 2.092 -0.088 2.131", "P 6.108 3.928 2.131", "P 5.939 0.087 2.131", "P 1.923 4.103 2.131", "In 2.006 2.008 3.546", "In 6.024 6.024 3.546", "Ga 2.008 6.024 3.549", "Ga 6.022 2.008 3.549", "P 4.099 1.923 4.965", "P 0.085 5.938 4.965", "P 3.931 6.111 4.965", "P -0.088 2.094 4.965", "In -0.001 0.000 6.382", "In 4.013 4.017 6.383", "Ga 4.015 0.001 6.382", "Ga -0.002 4.016 6.383", "P 2.093 -0.084 7.800", "P 6.108 3.932 7.800", "P 5.936 0.088 7.800", "P 1.920 4.103 7.800", "In 2.003 2.009 9.218", "In 6.021 6.026 9.218", "Ga 2.006 6.026 9.217", "Ga 6.019 2.010 9.217", "P 4.098 1.927 10.635", "P 0.083 5.941 10.635", "P 3.927 6.114 10.635", "P -0.090 2.097 10.635", "In -0.005 0.003 12.053", "In 4.010 4.020 12.053", "Ga 4.011 0.005 12.052", "Ga -0.005 4.019 12.052", "P 2.089 -0.079 13.470", "P 6.104 3.936 13.470", "P 5.933 0.092 13.470", "P 1.916 4.108 13.471", "In 2.001 2.014 14.888", "In 6.017 6.030 14.887", "Ga 2.002 6.031 14.888", "Ga 6.017 2.014 14.887", "P 4.095 1.931 16.305", "P 0.079 5.945 16.305", "P 3.924 6.118 16.305", "P -0.093 2.101 16.305", "In -0.006 0.007 17.723", "In 4.009 4.025 17.724", "Ga 4.009 0.009 17.723", "Ga -0.008 4.023 17.723", "P 2.088 -0.077 19.141", "P 6.103 3.939 19.141", "P 5.931 0.095 19.140", "P 1.914 4.110 19.140", "In 2.003 2.016 20.559", "In 6.019 6.033 20.559", "Ga 2.002 6.032 20.558", "Ga 6.018 2.016 20.558", "P 4.097 1.931 21.976", "P 0.081 5.945 21.976", "P 3.924 6.117 21.976", "P -0.092 2.100 21.976", "In -0.002 0.006 23.395", "In 4.012 4.024 23.395", "Ga 4.012 0.008 23.391", "Ga -0.005 4.022 23.392", "P 2.093 -0.081 24.811", "P 6.108 3.936 24.811", "P 5.933 0.088 24.809", "P 1.916 4.102 24.810", "In 2.009 2.010 26.233", "In 6.024 6.029 26.233", "Ga 2.007 6.026 26.224", "Ga 6.024 2.011 26.223", "P 4.107 1.921 27.649", "P 0.090 5.936 27.649", "P 3.925 6.110 27.648", "P -0.090 2.093 27.648", "In 0.003 -0.001 29.070", "In 4.018 4.015 29.071", "Al 4.018 -0.002 29.066", "Al 0.001 4.014 29.065", "P 2.102 -0.095 30.490", "P 6.117 3.923 30.490", "P 5.936 0.083 30.490", "P 1.918 4.098 30.490", "In 2.013 2.001 31.914", "In 6.028 6.019 31.915", "Al 2.011 6.017 31.911", "Al 6.028 2.003 31.911", "P 4.112 1.911 33.335", "P 0.095 5.926 33.335", "P 3.929 6.106 33.335", "P -0.086 2.091 33.335", "In 0.005 -0.007 34.757", "In 4.020 4.008 34.758", "Al 4.022 -0.008 34.756", "Al 0.004 4.008 34.757", "P 2.104 -0.099 36.179", "P 6.119 3.917 36.179", "P 5.939 0.081 36.179", "P 1.922 4.098 36.180", "In 2.014 1.999 37.602", "In 6.029 6.015 37.602", "Al 2.014 6.016 37.601", "Al 6.029 1.999 37.601", "P 4.112 1.910 39.024", "P 0.096 5.926 39.024", "P 3.931 6.107 39.024", "P -0.085 2.091 39.024", "In 0.004 -0.007 40.446", "In 4.019 4.009 40.446", "Al 4.021 -0.008 40.447", "Al 0.003 4.009 40.446", "P 2.103 -0.096 41.868", "P 6.117 3.920 41.868", "P 5.938 0.085 41.869", "P 1.921 4.101 41.868", "In 2.010 2.003 43.290", "In 6.026 6.019 43.291", "Al 2.010 6.019 43.290", "Al 6.027 2.003 43.291", "P 4.109 1.914 44.712", "P 0.092 5.930 44.712", "P 3.928 6.111 44.713", "P -0.088 2.096 44.714", "In 0.000 -0.004 46.135", "In 4.015 4.013 46.134", "Al 4.017 -0.002 46.135", "Al 0.000 4.014 46.135", "P 2.098 -0.090 47.557", "P 6.114 3.926 47.557", "P 5.935 0.091 47.558", "P 1.918 4.107 47.557", "In 2.007 2.008 48.979", "In 6.024 6.025 48.979", "Al 2.008 6.024 48.980", "Al 6.024 2.009 48.980", "P 4.106 1.918 50.401", "P 0.090 5.934 50.402", "P 3.926 6.117 50.402", "P -0.091 2.101 50.402", "In 0.000 0.001 51.822", "In 4.015 4.017 51.822", "Al 4.016 0.002 51.826", "Al -0.001 4.018 51.826", "P 2.096 -0.091 53.247", "P 6.112 3.926 53.247", "P 5.935 0.094 53.246", "P 1.919 4.109 53.246", "In 2.008 2.009 54.666", "In 6.023 6.026 54.666", "Al 2.007 6.025 54.671", "Al 6.024 2.010 54.672", "P 4.102 1.918 56.089", "P 0.085 5.933 56.088", "P 3.929 6.115 56.088", "P -0.087 2.098 56.088"], "doped": ["In 0.002 0.006 0.691", "In 4.019 4.022 0.691", "Ga 4.018 0.006 0.700", "Ga 0.002 4.022 0.700", "P 2.095 -0.080 2.109", "P 6.111 3.936 2.110", "P 5.943 0.095 2.109", "P 1.927 4.111 2.109", "In 2.013 2.015 3.521", "In 6.029 6.032 3.521", "Ga 2.012 6.032 3.524", "Ga 6.028 2.015 3.524", "P 4.106 1.930 4.936", "P 0.090 5.947 4.936", "P 3.935 6.119 4.936", "P -0.080 2.102 4.936", "In 0.007 0.009 6.350", "In 4.022 4.025 6.349", "Ga 4.022 0.009 6.351", "Ga 0.007 4.024 6.349", "P 2.101 -0.076 7.765", "P 6.117 3.939 7.761", "P 5.945 0.096 7.763", "P 1.929 4.111 7.763", "In 2.017 2.018 9.179", "In 6.033 6.032 9.175", "Ga 2.016 6.033 9.178", "Ga 6.033 2.019 9.176", "P 4.112 1.934 10.591", "P 0.094 5.947 10.590", "P 3.940 6.118 10.589", "P -0.078 2.106 10.591", "In 0.006 0.010 12.001", "In 4.028 4.027 12.007", "Ga 4.029 0.010 12.000", "Ga 0.009 4.027 12.007", "P 2.105 -0.075 13.406", "P 6.120 3.942 13.425", "P 5.948 0.096 13.419", "P 1.933 4.113 13.420", "In 2.021 2.012 14.824", "In 6.036 6.037 14.839", "Ga 2.020 6.043 14.825", "Ga 6.036 2.017 14.836", "P 4.108 1.927 16.245", "P 0.105 5.958 16.244", "P 3.936 6.130 16.246", "P -0.067 2.098 16.243", "In 0.013 0.013 17.673", "In 4.006 4.029 17.644", "Ga 4.026 0.013 17.673", "Ga 0.028 4.029 17.643", "P 2.105 -0.074 19.098", "P 6.121 3.944 19.014", "P 5.949 0.098 19.088", "P 1.932 4.111 19.087", "In 2.018 2.020 20.516", "In 6.035 5.999 20.459", "Ga 2.019 6.033 20.512", "Ga 6.036 2.062 20.454", "P 4.143 1.976 21.894", "P 0.072 5.922 21.905", "P 3.967 6.094 21.905", "P -0.104 2.140 21.897", "In -0.126 0.020 23.250", "In 4.014 4.030 23.386", "Ga 4.146 0.027 23.247", "Ga -0.011 4.028 23.375", "Sb 2.087 -0.069 24.803", "P 6.107 3.938 24.805", "P 5.937 0.093 24.800", "P 1.912 4.103 24.811", "In 1.985 2.137 26.366", "In 6.007 6.027 26.231", "Ga 1.978 5.901 26.356", "Ga 6.011 2.020 26.229", "P 4.121 1.939 27.706", "P 0.034 5.904 27.718", "P 3.937 6.079 27.708", "P -0.141 2.115 27.716", "In -0.014 -0.005 29.104", "In 4.043 4.010 29.157", "Al 4.007 -0.006 29.100", "Al -0.048 4.008 29.155", "P 2.087 -0.095 30.522", "P 6.105 3.922 30.603", "P 5.921 0.084 30.533", "P 1.907 4.098 30.531", "In 1.995 2.000 31.953", "In 6.011 6.038 31.982", "Al 1.995 6.019 31.950", "Al 6.011 1.987 31.979", "P 4.086 1.904 33.385", "P 0.086 5.933 33.383", "P 3.904 6.113 33.383", "P -0.096 2.085 33.385", "In -0.004 -0.007 34.809", "In 4.002 4.009 34.796", "Al 3.999 -0.007 34.807", "Al -0.009 4.010 34.797", "P 2.089 -0.096 36.232", "P 6.103 3.921 36.214", "P 5.923 0.084 36.219", "P 1.907 4.102 36.219", "In 1.998 2.007 37.642", "In 6.013 6.017 37.636", "Al 1.998 6.016 37.642", "Al 6.014 2.004 37.635", "P 4.098 1.915 39.057", "P 0.079 5.928 39.057", "P 3.917 6.109 39.058", "P -0.102 2.096 39.057", "In -0.010 -0.004 40.474", "In 4.009 4.012 40.477", "Al 4.008 -0.003 40.474", "Al -0.010 4.012 40.476", "P 2.089 -0.093 41.892", "P 6.106 3.923 41.896", "P 5.925 0.088 41.894", "P 1.909 4.104 41.894", "In 2.001 2.005 43.311", "In 6.017 6.023 43.312", "Al 2.000 6.022 43.311", "Al 6.017 2.006 43.313", "P 4.099 1.917 44.730", "P 0.083 5.933 44.730", "P 3.918 6.114 44.730", "P -0.097 2.098 44.731", "In -0.005 0.000 46.149", "In 4.010 4.016 46.148", "Al 4.010 0.000 46.149", "Al -0.006 4.016 46.148", "P 2.093 -0.090 47.567", "P 6.109 3.927 47.566", "P 5.928 0.091 47.567", "P 1.912 4.108 47.567", "In 2.004 2.009 48.985", "In 6.020 6.025 48.985", "Al 2.004 6.025 48.985", "Al 6.020 2.009 48.985", "P 4.103 1.920 50.403", "P 0.087 5.935 50.403", "P 3.923 6.118 50.403", "P -0.094 2.102 50.403", "In -0.002 0.003 51.820", "In 4.014 4.019 51.820", "Al 4.014 0.003 51.823", "Al -0.002 4.019 51.823", "P 2.095 -0.087 53.240", "P 6.111 3.929 53.240", "P 5.934 0.096 53.240", "P 1.918 4.112 53.240", "In 2.008 2.013 54.656", "In 6.025 6.028 54.656", "Al 2.008 6.028 54.661", "Al 6.024 2.012 54.661", "P 4.103 1.923 56.074", "P 0.087 5.939 56.074", "P 3.930 6.120 56.074", "P -0.086 2.104 56.074"]}, "run_times": ["r²SCAN relaxation in our DFT code, 7 runs (160 atoms): 147 to 215 s each on 16 vCPUs (AMD EPYC).", "search of the dopant's sites with the learned potential PET-MAD (160 atoms): 221 s on 16 vCPUs (AMD EPYC).", "r²SCAN single point in our DFT code, 17 runs (160 atoms): 41 to 359 s each on 16 vCPUs (AMD EPYC).", "HSE06 single point in our DFT code, 9 runs (160 atoms): 75 to 248 s each on 32 vCPUs (AMD EPYC).", "HSE06 single point in our DFT code (160 atoms): 191 s on 16 vCPUs (AMD EPYC).", "r²SCAN relaxation in our DFT code, 4 runs (320 atoms): 130 to 251 s each on 32 vCPUs (AMD EPYC).", "r²SCAN single point in our DFT code, 4 runs (320 atoms): 157 to 338 s each on 32 vCPUs (AMD EPYC).", "r²SCAN band edges of a bulk crystal in our DFT code, 4 runs (8 atoms): 6 to 13 s each on 16 vCPUs (AMD EPYC).", "HSE06 band edges of a bulk crystal in our DFT code, 2 runs (8 atoms): 25 to 29 s each on 16 vCPUs (AMD EPYC)."]}